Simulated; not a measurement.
{"film": "amorphous MgAl₂O₄", "guest": "Sb", "method": "Plane-wave PAW DFT in our DFT code, at Γ, in fixed periodic cells with one added atom of the guest. Many starts were proposed by a learned potential, and r²SCAN found every structure here, with a cutoff of 330 eV, coarse grids and a held total spin. Energies are single points at those structures, with a free spin and the program's search for lower electronic states, in r²SCAN, r²SCAN+rVV10 and PBEsol at 570 eV, and in HSE06 and DD-PBE0 at 510 eV. (The cutoffs are smooth, and the program's warnings quote their upper ends, 10% higher.) Another method may prefer another site, spin or path than r²SCAN's. DD-PBE0 is PBE0 with 1/ε∞ of exact exchange, here 0.36. A full shell with a wide gap was tested for a magnetic state only in r²SCAN. There is no spin–orbit coupling, and no thermal or zero-point term. A cell's highest filled and lowest empty Kohn–Sham levels are given where they lie at the guest, shifted for its images, which can put them outside the gap.", "cells": "The film is modelled by 6 periodic cells, with no surface, which were chosen from 8 for a low energy and a wide gap. First the learned potential PET-MAD-S 1.6 quenched them from the melt at a median rate of about 60 K/ps, with springs to keep hot anions from pairing. r²SCAN, in an earlier build of our DFT code, then aged each by keeping whichever of over 100 local disturbances lowered it, and r²SCAN+rVV10 relaxed it to zero stress. This record uses 2 of them.", "check_against_measurements": "We found no measured energy of solution or charge level to check these against. Ten ions' bonds in silica, two silicate glasses and As₂Se₃ were a mean of 3.7% from those in X-ray absorption, and mostly too long, which missed our mark of 3%. The measured ions have compensating charges nearby, which these lack, and six are in a glass of another composition.", "known_errors": "Cells scatter by a median 0.14 eV, and in 10 trials another seed's first search moved the stablest energy by a mean of 0.15 eV (each about 6% of a typical one), and at worst by 0.65 eV. In cells four times as large, 9 energies at charge +1 moved by a mean of 0.02 eV (about 1%), 16 at +2 by 0.10 eV (2%), and 10 at higher charges by 0.25 eV (5%), and at worst by 0.53 eV. About a tenth of charged sites have a potential that is centred away from the guest, and can be further off. VASP's r²SCAN, at the same structures, differed from 21 energies of solution by a mean of 0.04 eV (1.5%). A search twice as hard found a site over 0.1 eV lower for 16 of 81 charges, and ended that much higher for 3. Real films have rarer and deeper sites, and other defects, than a few small cells do, and their density may differ.", "film_alone": {"atoms_in_a_cell": {"Al": 30, "Mg": 15, "O": 60}, "density_g_per_cm3": 3.11, "r²SCAN_permittivity_at_Γ_as_a_median_of_three_cells": {"static": 8.49, "optical": 2.79}, "gap_at_Γ_eV": {"r²SCAN": 4.29, "r²SCAN+rVV10": 4.22, "PBEsol": 3.54, "HSE06": 5.33, "DD-PBE0": 7.17}}, "definitions": "An energy of solution is that of moving one atom from its own crystal (rhombohedral Sb, relaxed in each semilocal method on a dense mesh), or from the vacuum, to the lowest site found in a cell. Any electrons go to or from the middle of that method's gap. A real contact sets another Fermi level, and each eV higher adds the charge × 1 eV, so a negative energy needn't mean that the metal dissolves. A charge is the whole cell's, and needn't be the guest's oxidation state. Its images are corrected by Kumagai and Oba's scheme. Charges from −1 to +4 were tried. A learned potential relaxed over 100 starts in a cell, in its voids and its bonds, and at each charge r²SCAN relaxed the lowest few and some others. In cell 1 r²SCAN also started from low sites found there for V, Mn and Pt. In cell 2 r²SCAN also started from low sites found there for Sn, W and Au. The guest replaces no atom, so a slow reaction with the film could end lower. A charge has values only if r²SCAN leaves no loose electron, hole or spin in the film in at least half of the cells, though the film's own bonds may take up or give a pair of electrons. A level under 0 or over the gap lies in a band. Two of the film's atoms count as bonded up to 0.33 Å over their covalent radii's sum, unless both are Si, Ge, B or P and they share two or more N, O or C neighbours. A bond is listed as broken or made only if their distance also changes by over 0.5 Å, and a metal's contacts with metals, Si or Ge aren't listed.", "stablest_charge_at_mid-gap": {"r²SCAN": "+2", "r²SCAN+rVV10": "+2", "PBEsol": "+2", "HSE06": "+3", "DD-PBE0": "+3"}, "its_mean_energy_of_solution_eV": {"from_its_crystal": {"r²SCAN": 2.88, "r²SCAN+rVV10": 2.56, "PBEsol": 2.34}, "from_the_free_atom": {"r²SCAN": 0.34, "r²SCAN+rVV10": -0.23, "PBEsol": -0.76, "HSE06": -0.09, "DD-PBE0": -0.55}}, "references'_moments_μB": {"the_free_atom": 3.0}, "mean_charge_levels_over_the_valence_edge_eV": {"r²SCAN": {"+4/+3": -0.19, "+3/+2": 1.86, "+2/+1": 2.32, "+1/0": 3.13, "0/−1": 3.16}, "r²SCAN+rVV10": {"+4/+3": -0.19, "+3/+2": 1.84, "+2/+1": 2.33, "+1/0": 3.13, "0/−1": 3.15}, "PBEsol": {"+4/+3": -0.44, "+3/+2": 1.71, "+2/+1": 2.04, "+1/−1": 2.84}, "HSE06": {"+4/+3": 0.57, "+3/+2": 2.7, "+2/+1": 3.07, "+1/−1": 3.97}, "DD-PBE0": {"+4/+3": 1.61, "+3/+2": 3.74, "+2/+1": 4.11, "+1/0": 5.02, "0/−1": 5.12}}, "methods_agree_on": {"the_stablest_charge": false, "the_sign_from_its_crystal": true, "the_sign_from_the_free_atom": false}, "by_charge": {"−1": {"mean_from_its_crystal_eV": {"r²SCAN": 5.06, "r²SCAN+rVV10": 4.84, "PBEsol": 4.75}, "mean_from_the_free_atom_eV": {"r²SCAN": 2.52, "r²SCAN+rVV10": 2.05, "PBEsol": 1.65, "HSE06": 2.97, "DD-PBE0": 3.11}, "r²SCAN_lowest_sites": {"cell 1": {"from_its_crystal_eV": 5.8, "charge_correction_in_that_eV": 0.23, "film's_bonds_changed": {"broken": {"Al–O": 1, "Mg–O": 3}, "made": {"Al–O": 1, "Mg–O": 3}}, "neighbours_Å": "O 2.22, Mg 2.63, Al 2.75, Mg 2.80, Al 3.15", "guest's_Bader_charge_e": -0.75, "cell's_moment_μB": 0, "highest_filled_level": {"over_the_film's_valence_edge_eV": 2.96, "share_on_the_guest": 0.45}, "atoms_within_3.6_Å_of_the_guest_xyz": "O -1.40 1.72 0.14; Mg -0.31 -0.02 -2.61; O 1.86 -1.37 -1.33; Al 1.90 1.56 -1.24; Mg 1.89 0.70 1.94; Al -0.01 2.70 0.85; Mg -2.27 0.71 1.69; O 0.48 -2.88 0.35; O -2.79 -0.90 0.67; O -0.64 -1.94 -2.31; O 3.04 0.79 0.14; Al 1.36 -2.23 1.76; Al 0.73 -2.74 -1.45; O 0.94 3.00 -0.71; O 1.16 1.21 -2.84; O 1.18 -0.92 2.96; O -2.02 0.93 -2.52; Al -2.48 2.04 -1.22; Al 3.33 -0.90 -0.43; O -1.05 2.20 2.49; O 1.45 2.64 1.89"}, "cell 2": {"from_its_crystal_eV": 4.32, "charge_correction_in_that_eV": 0.13, "film's_bonds_changed": {"broken": {"Al–O": 2, "Mg–O": 2}, "made": {"Mg–O": 4}}, "neighbours_Å": "O 2.27, Al 2.72, Al 2.73, Mg 2.98", "guest's_Bader_charge_e": -0.75, "cell's_moment_μB": 0, "highest_filled_level": {"over_the_film's_valence_edge_eV": 2.62, "share_on_the_guest": 0.5}, "lowest_empty_level": {"over_the_film's_valence_edge_eV": 4.45, "share_on_the_guest": 0.39}, "atoms_within_3.6_Å_of_the_guest_xyz": "O 0.31 1.05 1.98; Al -1.19 -0.16 2.44; Al 2.12 -1.57 0.68; Mg -2.88 -0.77 -0.08; O 2.07 2.14 -0.45; Mg 2.27 1.47 1.37; O 0.39 -2.21 -2.19; Al -2.09 1.21 -2.13; O -2.96 1.28 -0.54; O -0.96 0.31 -3.12; O -2.33 -1.61 -1.78; O 1.20 -3.09 0.60; Al -0.96 -1.42 -2.94; O -2.61 -1.24 1.84; O 2.91 -1.64 -0.98; O -1.99 2.12 1.95; O 1.81 0.47 -2.99; O -0.29 -1.49 3.25; Al -0.30 2.82 2.20"}}}, "0": {"mean_from_its_crystal_eV": {"r²SCAN": 4.05, "r²SCAN+rVV10": 3.8, "PBEsol": 3.83}, "mean_from_the_free_atom_eV": {"r²SCAN": 1.51, "r²SCAN+rVV10": 1.01, "PBEsol": 0.73, "HSE06": 1.67, "DD-PBE0": 1.57}, "r²SCAN_lowest_sites": {"cell 1": {"from_its_crystal_eV": 4.68, "film's_bonds_changed": {"broken": {"Al–O": 3, "Mg–O": 9}, "made": {"Al–O": 6, "Mg–O": 9}}, "neighbours_Å": "O 2.14, Al 2.92, Mg 2.94", "guest's_Bader_charge_e": 0.0, "cell's_moment_μB": 1.0, "guest's_Hirshfeld_moment_μB": 0.6, "highest_filled_level": {"over_the_film's_valence_edge_eV": 2.79, "share_on_the_guest": 0.53}, "lowest_empty_level": {"over_the_film's_valence_edge_eV": 4.17, "share_on_the_guest": 0.51}, "atoms_within_3.6_Å_of_the_guest_xyz": "O -0.72 -1.36 1.48; O 0.50 2.23 -1.46; O 1.61 -0.59 2.16; Al -0.33 2.53 1.42; Mg -1.16 1.47 -2.27; O 2.84 0.97 -0.59; O 1.46 2.32 1.37; Al 0.82 -2.31 1.88; Al -2.35 -1.82 1.05; Al 1.96 2.47 -0.41; O -2.70 1.14 -1.28; Al -3.07 1.18 0.41; Al 1.00 0.75 3.13; O -0.38 -2.38 -2.41; O -0.53 1.71 2.98; O -2.02 2.71 0.83; O -3.44 -0.53 0.81; O 0.60 -3.50 0.56"}, "cell 2": {"from_its_crystal_eV": 3.42, "film's_bonds_changed": {"broken": {"Mg–O": 2}, "made": {"Mg–O": 2}}, "neighbours_Å": "O 2.28, Al 2.87, Mg 3.12", "guest's_Bader_charge_e": -0.03, "cell's_moment_μB": 1.0, "guest's_Hirshfeld_moment_μB": 0.62, "highest_filled_level": {"over_the_film's_valence_edge_eV": 2.06, "share_on_the_guest": 0.55}, "lowest_empty_level": {"over_the_film's_valence_edge_eV": 3.49, "share_on_the_guest": 0.54}, "atoms_within_3.6_Å_of_the_guest_xyz": "O -0.01 1.14 1.98; O 0.18 -1.92 -1.99; O 1.72 2.25 -0.32; Al 2.18 -1.65 0.89; Al -1.32 0.05 2.68; Mg 2.02 1.63 1.54; Mg -3.06 -0.59 -0.08; O 0.95 -2.92 0.74; O -1.18 0.52 -2.97; O 2.75 -1.46 -0.89; O -2.55 -0.97 1.80; O 1.55 0.69 -2.84; Al -1.16 -1.23 -2.90; Al 0.52 -3.26 -0.91; O 3.26 -0.03 1.15; O -2.56 -1.51 -1.76; O -3.10 1.46 -0.50; Al -2.37 1.44 -2.13; Mg 1.91 -1.29 -2.72"}}}, "+1": {"mean_from_its_crystal_eV": {"r²SCAN": 3.06, "r²SCAN+rVV10": 2.79, "PBEsol": 2.61}, "mean_from_the_free_atom_eV": {"r²SCAN": 0.52, "r²SCAN+rVV10": -0.01, "PBEsol": -0.49, "HSE06": 0.36, "DD-PBE0": 0.14}, "r²SCAN_lowest_sites": {"cell 1": {"from_its_crystal_eV": 3.37, "charge_correction_in_that_eV": 0.03, "film's_bonds_changed": {"broken": {"Al–O": 4, "Mg–O": 7}, "made": {"Al–O": 5, "Mg–O": 9}}, "neighbours_Å": "O 2.12, O 2.19, O 2.46, Al 3.08", "guest's_Bader_charge_e": 0.67, "cell's_moment_μB": 0, "highest_filled_level": {"over_the_film's_valence_edge_eV": 2.0, "share_on_the_guest": 0.51}, "atoms_within_3.6_Å_of_the_guest_xyz": "O 1.01 -0.28 1.84; O -1.26 -1.23 1.30; O 2.13 1.05 -0.65; Al 0.14 -2.30 1.76; O -0.03 2.39 -1.67; O 0.89 2.54 1.19; Al 1.37 2.66 -0.58; Al -0.89 2.67 1.27; Al 0.42 0.90 3.06; Mg -1.70 1.59 -2.33; O -0.98 -2.15 -2.45; O 3.15 -1.34 0.29; O -0.02 -3.44 0.44; O -1.12 1.77 2.77; Al -2.91 -1.69 0.92; Al 0.69 -1.82 -2.91"}, "cell 2": {"from_its_crystal_eV": 2.76, "charge_correction_in_that_eV": 0.25, "film's_bonds_changed": {"broken": {"Mg–O": 3}, "made": {"Al–O": 1, "Mg–O": 2}}, "neighbours_Å": "O 2.15, O 2.35, O 2.51, Al 3.00", "guest's_Bader_charge_e": 0.64, "cell's_moment_μB": 0, "highest_filled_level": {"over_the_film's_valence_edge_eV": 1.54, "share_on_the_guest": 0.52}, "lowest_empty_level": {"over_the_film's_valence_edge_eV": 3.8, "share_on_the_guest": 0.36}, "atoms_within_3.6_Å_of_the_guest_xyz": "O 1.45 1.58 0.13; O -0.14 0.57 2.28; O 1.23 0.10 -2.19; Al -2.44 0.78 -1.56; Mg 1.88 1.07 2.11; O -1.43 -0.14 -2.68; Al 2.36 1.28 -1.51; O -0.04 -2.69 -1.70; O 2.52 -2.06 -0.46; O -3.25 0.81 0.06; Al -1.37 -1.86 -2.45; Al -1.37 -0.54 3.07; Al 2.10 -2.31 1.35; Al 0.90 3.33 0.16; O 3.02 -0.64 1.59; O 0.66 -3.25 1.22; Mg 1.69 -2.02 -2.38; O -2.45 -1.56 2.07; O -2.70 -1.98 -1.25; Mg -3.36 -1.18 0.39"}}}, "+2": {"mean_from_its_crystal_eV": {"r²SCAN": 2.88, "r²SCAN+rVV10": 2.56, "PBEsol": 2.34}, "mean_from_the_free_atom_eV": {"r²SCAN": 0.34, "r²SCAN+rVV10": -0.23, "PBEsol": -0.76, "HSE06": -0.05, "DD-PBE0": -0.39}, "r²SCAN_lowest_sites": {"cell 1": {"from_its_crystal_eV": 3.26, "charge_correction_in_that_eV": 0.52, "film's_bonds_changed": {"broken": {"Al–O": 3, "Mg–O": 7}, "made": {"Al–O": 3, "Mg–O": 8}}, "neighbours_Å": "O 2.08, O 2.16, O 2.29", "guest's_Bader_charge_e": 1.32, "cell's_moment_μB": 1.0, "guest's_Hirshfeld_moment_μB": 0.6, "highest_filled_level": {"over_the_film's_valence_edge_eV": 0.9, "share_on_the_guest": 0.54}, "lowest_empty_level": {"over_the_film's_valence_edge_eV": 2.44, "share_on_the_guest": 0.55}, "atoms_within_3.6_Å_of_the_guest_xyz": "O 0.80 -0.24 1.90; O -1.40 -1.11 1.22; O 1.94 1.09 -0.55; O 0.62 2.48 1.29; Al -0.03 -2.17 1.88; O -0.27 2.46 -1.49; Al 1.16 2.72 -0.47; O -1.11 -1.99 -2.29; O 2.95 -1.27 0.40; Al 0.24 0.99 3.12; O -0.10 -3.27 0.50; Mg -1.89 1.69 -2.25; Al 0.53 -1.77 -2.87; O 0.81 -0.08 -3.37; Al -1.07 2.98 1.55; Mg 2.23 1.07 -2.58; Al -3.08 -1.58 0.97; Al 3.57 0.41 -0.03"}, "cell 2": {"from_its_crystal_eV": 2.51, "charge_correction_in_that_eV": 0.63, "film's_bonds_changed": {"broken": {"Al–O": 7, "Mg–O": 11}, "made": {"Al–O": 10, "Mg–O": 12}}, "neighbours_Å": "O 2.06, O 2.14, O 2.60", "guest's_Bader_charge_e": 1.33, "cell's_moment_μB": 1.0, "guest's_Hirshfeld_moment_μB": 0.59, "highest_filled_level": {"over_the_film's_valence_edge_eV": 1.4, "share_on_the_guest": 0.53}, "lowest_empty_level": {"over_the_film's_valence_edge_eV": 2.91, "share_on_the_guest": 0.53}, "atoms_within_3.6_Å_of_the_guest_xyz": "O 1.07 -0.74 1.61; O -0.73 1.31 1.53; O 0.16 -2.59 0.06; O 2.45 -1.26 -0.64; O 0.38 2.51 -1.27; Al -2.41 0.50 1.89; Al 1.84 -2.33 0.89; O 2.85 1.04 0.70; O -1.52 -0.96 2.62; Mg 0.22 0.19 3.22; Al 3.18 0.33 -0.87; Mg -0.80 -2.71 1.81; Mg 1.99 2.73 -0.01; Al -0.39 -2.99 -1.62; O -0.80 -1.75 -2.86; O -3.37 -0.57 0.82"}}}, "+3": {"mean_from_its_crystal_eV": {"r²SCAN": 3.17, "r²SCAN+rVV10": 2.83, "PBEsol": 2.39}, "mean_from_the_free_atom_eV": {"r²SCAN": 0.63, "r²SCAN+rVV10": 0.04, "PBEsol": -0.7, "HSE06": -0.09, "DD-PBE0": -0.55}, "r²SCAN_lowest_sites": {"cell 1": {"from_its_crystal_eV": 4.26, "charge_correction_in_that_eV": 1.8, "film's_bonds_changed": {"broken": {"Al–O": 3, "Mg–O": 2}, "made": {"Al–O": 2, "Mg–O": 2}}, "neighbours_Å": "O 1.98, O 1.99, O 2.09", "guest's_Bader_charge_e": 1.97, "cell's_moment_μB": 0, "atoms_within_3.6_Å_of_the_guest_xyz": "O 0.33 -1.88 -0.52; O 1.27 -0.27 1.50; O -1.53 -0.42 1.36; O -0.20 2.74 -0.14; O 1.25 -0.61 -2.48; O -2.72 -0.21 -1.13; Mg 0.12 -1.48 2.63; O 2.24 1.65 -1.33; Al 2.70 -0.01 -1.74; Al 0.15 -2.05 -2.49; Al -2.89 -1.36 0.47; Al 1.53 3.00 -0.40; Al -1.92 0.63 2.82; O 3.41 -0.82 -0.40; Mg 2.56 -2.42 0.59; O -0.51 -3.07 1.76"}, "cell 2": {"from_its_crystal_eV": 2.09, "charge_correction_in_that_eV": 1.44, "film's_bonds_changed": {"broken": {"Al–O": 8, "Mg–O": 12}, "made": {"Al–O": 8, "Mg–O": 10}}, "neighbours_Å": "O 1.96, O 2.06, O 2.16, O 2.61", "guest's_Bader_charge_e": 1.97, "cell's_moment_μB": 0, "atoms_within_3.6_Å_of_the_guest_xyz": "O 1.56 -0.26 -1.16; O 1.07 -0.43 1.70; O -0.01 -2.15 0.26; O -0.80 1.64 1.87; O 0.43 2.85 -0.99; Al 1.73 -2.11 1.44; O -0.94 -1.41 -2.60; Al -0.51 -2.71 -1.45; O 2.73 1.30 0.79; Al 2.96 0.73 -0.84; O -1.57 -0.67 2.82; Al -2.43 0.83 2.09; Mg -0.97 -2.43 2.07; Mg 0.13 0.58 3.37; O -3.37 -0.27 0.97"}}}, "+4": {"mean_from_its_crystal_eV": {"r²SCAN": 5.51, "r²SCAN+rVV10": 5.13, "PBEsol": 4.6}, "mean_from_the_free_atom_eV": {"r²SCAN": 2.97, "r²SCAN+rVV10": 2.34, "PBEsol": 1.5, "HSE06": 2.01, "DD-PBE0": 1.43}, "r²SCAN_lowest_sites": {"cell 1": {"from_its_crystal_eV": 6.17, "charge_correction_in_that_eV": 2.76, "film's_bonds_changed": {"broken": {"Mg–O": 5}, "made": {"Mg–O": 6}}, "neighbours_Å": "O 2.03, O 2.04, O 2.09, O 2.24, O 2.25, O 2.59", "guest's_Bader_charge_e": 2.39, "cell's_moment_μB": 1.0, "guest's_Hirshfeld_moment_μB": 0.28, "highest_filled_level": {"over_the_film's_valence_edge_eV": -0.25, "share_on_the_guest": 0.28}, "lowest_empty_level": {"over_the_film's_valence_edge_eV": 0.52, "share_on_the_guest": 0.28}, "atoms_within_3.6_Å_of_the_guest_xyz": "O -1.23 1.61 0.06; O 0.46 -0.45 -1.93; O 0.87 -0.10 1.90; O -0.95 -1.66 1.17; O 1.76 1.37 -0.21; O -2.08 -0.77 -1.33; Al 0.09 1.34 2.61; O 2.27 -1.84 -0.48; Al -2.59 1.01 -1.13; Mg 2.11 0.70 -2.08; Al 0.43 -1.91 2.41; Al -1.03 -0.26 -2.98; Mg 1.05 -2.41 -1.84; O -1.52 1.42 -2.54; O 0.58 2.79 1.74; O -1.67 0.92 2.81; O -3.41 0.42 0.40; Al 1.45 3.15 0.21; Al 3.18 1.04 1.00; Al -3.32 -1.36 0.07"}, "cell 2": {"from_its_crystal_eV": 4.85, "charge_correction_in_that_eV": 2.44, "film's_bonds_changed": {"broken": {"Al–O": 9, "Mg–O": 10}, "made": {"Al–O": 8, "Mg–O": 8}}, "neighbours_Å": "O 1.99, O 2.06, O 2.15, O 2.62", "guest's_Bader_charge_e": 1.98, "cell's_moment_μB": 1.0, "highest_filled_level": {"over_the_film's_valence_edge_eV": -1.5, "share_on_the_guest": 0.21}, "atoms_within_3.6_Å_of_the_guest_xyz": "O 1.52 -0.27 -1.26; O 1.07 -0.44 1.70; O 0.00 -2.14 0.26; O -0.83 1.67 1.84; O 0.43 2.82 -1.03; O 2.66 1.26 0.74; O -0.91 -1.37 -2.58; Al 1.75 -2.12 1.42; Al -0.50 -2.69 -1.45; Al 2.93 0.71 -0.89; O -1.62 -0.67 2.73; Al -2.45 0.84 2.06; Mg -0.94 -2.42 2.06; Mg 0.18 0.68 3.31; Mg 0.90 -0.67 -3.35; O -3.43 -0.25 0.97"}}}}, "doubts": ["Some of these results are doubtful; see the notes after them."], "notes_on_the_results": {"doubts": ["At charge +2, the cells' sites rank quite differently in DD-PBE0 than in r²SCAN, so the mean there is probably too high, and its levels unsure.", "At charge +4 in cell 2, in r²SCAN, r²SCAN+rVV10 and PBEsol, a hole lies in the film, or in a new bond between its anions.", "At charge +4 in cell 2, in HSE06 and DD-PBE0, much of the spin lies in the film, away from the guest."]}, "run_times": ["the guest's starting places, by geometry alone, 2 runs: 5 to 6 s each on 4 vCPUs (AMD EPYC 9755).", "relaxations with a learned potential, and not DFT, 24 runs (106 atoms): 3 to 21 s each on one shared H100.", "relaxations at each charge, in r²SCAN at the searches' cutoff, in our DFT code, 2 runs (106 atoms): 139 to 174 s each on one H100.", "relaxations at each charge, in r²SCAN at the searches' cutoff, in our DFT code, 14 runs (106 atoms): 191 to 1,268 s each on 4 vCPUs (AMD EPYC 9755).", "single points in r²SCAN, then r²SCAN+rVV10, then PBEsol, with the search for lower states, in our DFT code, 14 runs (105 to 106 atoms): 49 to 398 s each on 8 vCPUs (AMD EPYC, AMD EPYC 9755).", "single points in HSE06, then DD-PBE0, with the search for lower states, in our DFT code, 2 runs (105 atoms): 14 to 19 s each on one H200.", "relaxations of the film with the guest taken out, in r²SCAN at the searches' cutoff, in our DFT code, 3 runs (105 atoms): 145 to 479 s each on 4 vCPUs (AMD EPYC 9755).", "single points in r²SCAN, with the search for lower states, in our DFT code, 3 runs (105 atoms): 45 to 280 s each on 8 vCPUs (AMD EPYC 9755).", "single points in HSE06, then DD-PBE0, with the search for lower states, in our DFT code, 12 runs (106 atoms): 14 to 36 s each on one H100.", "the free atom in r²SCAN, in our DFT code (1 atoms): 38 s on 8 vCPUs (AMD EPYC).", "the free atom in r²SCAN+rVV10, in our DFT code (1 atoms): 64 s on 8 vCPUs (AMD EPYC).", "the free atom in PBEsol, in our DFT code (1 atoms): 25 s on 8 vCPUs (AMD EPYC).", "the free atom in HSE06, in our DFT code (1 atoms): 30 s on 8 vCPUs (AMD EPYC).", "the free atom in DD-PBE0, in our DFT code (1 atoms): 83 s on 8 vCPUs (Intel Xeon).", "the guest's own crystal, relaxed in r²SCAN, in our DFT code (2 atoms): 23 s on 8 vCPUs (AMD EPYC).", "the guest's own crystal, relaxed in r²SCAN+rVV10, in our DFT code (2 atoms): 21 s on 8 vCPUs (AMD EPYC).", "the guest's own crystal, relaxed in PBEsol, in our DFT code (2 atoms): 15 s on 8 vCPUs (AMD EPYC)."]}